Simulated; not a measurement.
{"step": "Ti(C6H6)* → Ti(cyclo[CCHCHCHCHCH])* + H*", "abbreviations": {"C6H6": "benzene, C6H6"}, "face": "TiSi(210)", "about": "Part of a network of reactions for the thermal atomic layer deposition of TiSi on itself. The slab was cut from the crystal at rev-vdW-DF2's lattice (a = 6.520, b = 3.632, c = 4.994 Å), and is 8.2 Å thick, with its lowest 56% of atoms held and Si outermost. In rev-vdW-DF2 it had the lowest surface energy of 38 endings of 9 low-index faces that aren't polar, each in its smallest cell, at chemical potentials midway between those of the film's equilibria with its two neighbouring solids. In rev-vdW-DF2's tests of this slab with Cl, CO and an adatom, a finer k-mesh than the energies' moved an energy of adsorption by up to 0.005 eV (0.3%), a wider cell (where the site was the same) by 0.006 eV (0.4%), and more held layers by 0.03 eV (1.6%), where the percentages are of those energies' mean size.", "method": "Plane-wave PAW DFT in our DFT code. rev-vdW-DF2 made the structures and vibrations, from starts that learned potentials proposed, and r²SCAN+rVV10, optB88-vdW and RPBE are single points on those structures. optB88-vdW is close kin to rev-vdW-DF2, so their agreement shows little, and RPBE has no dispersion, so it binds large fragments too weakly. A star marks what is adsorbed. Each fragment is alone in its cell on a clean face, where a film that grows is crowded and rough. Energies are electronic, with no zero-point energy unless they say so. The slab is Ti32Si32, with its lowest 36 atoms held, in a cell of 0.97 nm² by 25 Å, with a dipole correction. Its k-mesh is 2×2 shifted for structures and 3×3 shifted for energies, which are extrapolated from a Gaussian smearing of 0.2 eV. Each energy had a search for lower electronic states. rev-vdW-DF2's also tested for a magnet, and the other methods have spin only where it found one. Wavenumbers are with the slab held still, so by the reduced mass the stretch of a bond to one of its atoms is too low, by up to about half where that atom is much the lighter. Reactants and products are each at their lowest found, and apart, from runs that aren't among those timed here. Atoms count as bonded within 1.22 times the sum of their covalent radii plus 0.1 Å, and hollows of different stacking aren't told apart.", "search": "The learned potential PET-MAD began 18 scans and 40 guesses with the bonds half made, and refined the lowest, which it also tried at 24 other places. Another learned potential climbed from 32 copies of the lowest tops. DFT tried 3 of the lowest paths, and a lower one may exist. Moves between sites and conformers are taken to be faster than the step. One calculator jumped between all these structures, which is the likely cause of any warning on its trajectory's energy.", "known_errors": ["Against 15 barriers of small molecules on Ru, Rh, Ir and NiAl, derived from measurements (three are those of functionals that match molecular beams, one of them RPBE), the mean absolute error was 0.41 eV (46% of the mean size) in rev-vdW-DF2, 0.50 (55%) in r²SCAN+rVV10, 0.35 (39%) in optB88-vdW and 0.16 (18%) in RPBE. On average rev-vdW-DF2 put the 7 from the gas 0.56 eV (77%) too low, the 5 splittings on the surface 0.29 eV (31%) too low and the 3 recombinations 0.28 eV (22%) too high. In rev-vdW-DF2, 29 differences between them of over 0.2 eV (0.87 on average) were 58% off, and 86% had the right sign. So rev-vdW-DF2 missed our pass mark (0.2 eV and 25%, with differences under 50% off and 85% right in sign). RPBE met it. Trends between faces are barely tested. No measured case had a halogen, a precursor or a large ligand, or was on Mo or a silicide.", "In all 26 whole reactions that were checked against tabulated enthalpies (of metal halides, carbonyls and RuO₄), all four methods put the way from the gaseous precursor to the film too far uphill, by a mean 1.6 to 1.9 eV a molecule (47% to 57% of the mean size). Their spread doesn't show this error, and how it's shared among the steps is unknown.", "A random 162 steps were searched again on PET-MAD alone, about three times as hard and from another seed. In rev-vdW-DF2 its top was over 0.1 eV lower (about 14% of a typical barrier) in 24, and that much higher in 11. Only 10 of the lower ones were converged saddles that lead to the products, and those were at most 0.5 eV lower.", "As a test of the program alone, VASP made r²SCAN+rVV10 single points on the same structures for 1099 steps of smaller fragments without spin. Its barriers differed from our DFT code's by a mean 0.004 eV (0.6% of their mean size), and by at most 0.03."], "outcome": "The top is a saddle that was converged on DFT's forces, with a negative curvature along its mode. DFT relaxations from its two sides gave the structures before and after it. Those could stop at 0.05 eV/Å, so either may be a shelf and no true minimum.", "top_above_the_reactants_eV": {"rev-vdW-DF2": 1.06, "r²SCAN+rVV10": 1.14, "optB88-vdW": 1.11, "RPBE": 1.15, "range": "0.09 eV, 8% of their mean size (0.08 eV without RPBE)"}, "reaction_energy_eV": {"rev-vdW-DF2": -0.08, "r²SCAN+rVV10": -0.05, "optB88-vdW": 0.06, "RPBE": 0.33, "range": "0.41 eV, 315% of their mean size (0.14 eV without RPBE)", "signs": "differ"}, "rates": {"about": "By transition-state theory, at kT/h over the highest in free energy of the top and the two sides, with no tunnelling, diffusion or count of equivalent paths. Where two fragments meet, a constant is per site, and is to be multiplied by both coverages. The adsorbate's atoms vibrate harmonically on a rigid slab, with imaginary modes and those under 50 cm⁻¹ raised to that, which understates the entropy of what is loosely bound.", "°C": [200, 300, 400], "forward": {"rev-vdW-DF2_zero_point_change_to_the_top_eV": -0.16, "rev-vdW-DF2_prefactor_over_the_top_at_300_°C_per_s": "2.7e+12", "log10_rate_constant_per_s": {"rev-vdW-DF2": [2.8, 4.5, 5.7], "r²SCAN+rVV10": [1.9, 3.8, 5.1], "optB88-vdW": [2.3, 4.1, 5.4], "RPBE": [1.8, 3.7, 5.1], "range": [1.0, 0.8, 0.6], "range_without_RPBE": [0.9, 0.7, 0.6]}}, "backward": {"rev-vdW-DF2_zero_point_change_to_the_top_eV": 0.0, "rev-vdW-DF2_prefactor_over_the_top_at_300_°C_per_s": "1.9e+13", "log10_rate_constant_per_s": {"rev-vdW-DF2": [1.1, 3.2, 4.8], "r²SCAN+rVV10": [0.5, 2.8, 4.4], "optB88-vdW": [2.0, 4.0, 5.5], "RPBE": [4.5, 6.1, 7.2], "range": [4.0, 3.3, 2.8], "range_without_RPBE": [1.5, 1.2, 1.1]}}}, "in_rev-vdW-DF2": {"apart": {"Ti(C6H6)*": "Ti to 2 Si and 3 Ti; C to 1 Ti", "Ti(cyclo[CCHCHCHCHCH])*": "Ti to 2 Si and 3 Ti; C to 1 Si and 2 Ti; C to 1 Ti (×2)", "H*": "H to 1 Si and 2 Ti"}, "along_the_path": {"before": {"eV_against_the_top_on_the_structures_mesh": -1.04, "parting_C2–H3_Å": 1.11, "bonded": "Ti to 2 Si and 3 Ti; C to 1 Ti"}, "top": {"eV_against_the_top_on_the_structures_mesh": 0.0, "parting_C2–H3_Å": 1.71, "bonded": "Ti to 2 Si and 3 Ti; C to 1 Ti; H to 1 Si and 1 Ti"}, "after": {"eV_against_the_top_on_the_structures_mesh": -0.08, "parting_C2–H3_Å": 2.2, "bonded": "Ti to 2 Si and 3 Ti; C to 1 Ti; H to 1 Si and 1 Ti"}}, "at_the_top": {"bonds_to_the_slab_Å": {"Ti1–Si(s)": [2.45, 2.78], "Ti1–Ti(s)": [2.92, 3.04, 3.04], "C2–Ti(s)": [2.21], "H3–Si(s)": [1.76], "H3–Ti(s)": [1.88]}, "own_bonds_Å": {"Ti1–C2": 2.14, "Ti1–C4": 2.36, "C2–C4": 1.46, "Ti1–C6": 2.41, "C4–C6": 1.4, "Ti1–C8": 2.31, "C6–C8": 1.43, "Ti1–C10": 2.37, "C8–C10": 1.43, "Ti1–C12": 2.33, "C2–C12": 1.44, "C10–C12": 1.4}, "bader_charge_e": -0.06, "bader_charges_e": {"Ti1": 1.16, "C2": -0.48, "C4": -0.12, "C6": -0.11, "C8": -0.18, "C10": -0.11, "C12": -0.12}, "work_function_eV": {"clean": 4.59, "with_it": 3.89}, "d_band_centre_of_the_bonded_atoms_when_clean_eV": 1.03, "largest_move_of_a_slab_atom_Å": 0.34, "wavenumbers_cm-1": "581i 63 91 116 160 193 222 311 331 361 420 439 581 598 628 731 747 800 824 895 917 936 971 977 1034 1108 1140 1216 1296 1302 1380 1387 1420 1478 3004 3075 3089 3091 3121", "structure_Å": "Ti1 0.00 0.00 1.39; C2 -1.14 1.72 1.95; H3 -2.43 2.52 1.16; C4 0.09 1.97 2.69; H5 0.64 2.90 2.54; C6 0.64 0.97 3.50; H7 1.64 1.11 3.92; C8 -0.04 -0.27 3.69; H9 0.42 -1.07 4.26; C10 -1.40 -0.35 3.27; H11 -1.99 -1.24 3.52; C12 -1.96 0.65 2.47; H13 -2.98 0.53 2.11; Si(s) -0.56 0.01 -1.00; Ti(s) 1.75 1.15 -0.82; Ti(s) 1.16 -1.97 -0.43; Ti(s) -1.12 2.35 -0.17; Si(s) -1.40 -2.01 0.08; Si(s) -3.78 2.42 0.02"}}, "run_times": ["a search for a fragment's poses with the learned potential PET-MAD (77 atoms): 657 s on 16 vCPUs (Intel Xeon).", "a search for a step's saddles with the learned potential PET-MAD (77 atoms): 826 s on 16 vCPUs (Intel Xeon).", "rev-vdW-DF2 search for a saddle and its ends in our DFT code, with the learned potential PET-MAD choosing the steps (77 atoms): 515 s on 16 vCPUs (AMD EPYC).", "rev-vdW-DF2 relaxation of a slab in our DFT code (64 atoms): 52 s on 16 vCPUs (Intel Xeon).", "rev-vdW-DF2 single point on a slab in our DFT code, with a search for lower electronic states, 3 runs (64 to 77 atoms): 60 to 240 s each on 16 vCPUs (AMD EPYC, Intel Xeon).", "r²SCAN+rVV10 single point on a slab in our DFT code, with a search for lower electronic states, 2 runs (64 to 77 atoms): 87 to 346 s each on 16 vCPUs (AMD EPYC, Intel Xeon).", "optB88-vdW single point on a slab in our DFT code, with a search for lower electronic states, 2 runs (64 to 77 atoms): 35 to 72 s each on 16 vCPUs (AMD EPYC, Intel Xeon).", "RPBE single point on a slab in our DFT code, with a search for lower electronic states, 2 runs (64 to 77 atoms): 32 to 34 s each on 16 vCPUs (AMD EPYC, Intel Xeon).", "searches for saddles and their ends with a learned potential, and not DFT (77 atoms): 22 s on one shared H100.", "rev-vdW-DF2 force constants of an adsorbate by finite differences in our DFT code, 3 runs (77 atoms): 207 to 752 s each on 16 vCPUs (AMD EPYC, Intel Xeon)."]}